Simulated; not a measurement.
{"formula": "HgCdSe2", "space_group": "Pmn2_1", "property": "orbital make-up of the electronic states", "method": {"name": "r²SCAN+rVV10, with Löwdin's projections of the states", "program": "our DFT code", "known_error": "In our tests on 61 crystals, our DFT code and VASP agreed within 0.05 eV on a centre and 1 point on a share nine times in ten, but another choice of orbitals often changes a share by 10 to 60% of itself, and typically moves a centre by 0.1 eV, or by 0.3 for an early metal's d and 0.7 for a metal's p."}, "notes": ["Our DFT code projects the states on free atoms' orbitals, made orthogonal by Löwdin's method, and our own script averages over energy, so counts and shares are approximate.", "A shell's centre is the mean energy of the middle 80% of its filled states, over all its element's atoms, and its marks are the means around their 10% and 90% points. Its count includes its share of the bonds, so a formally empty shell has one too.", "In our tests against measurement (in arXiv:1505.05245 and arXiv:2007.11150), r²SCAN put the d states of Zn and Cd 1.6 to 3.2 eV too high.", "Energies are from the valence-band top, and states are counted down to −17 eV. A shell may have gaps between its marks, so its centre is a mean and needn't be a level. Weight in a distant band can pull a mark far out, and the centre too.", "The shares of the highest filled and the lowest empty state are means over any states that are degenerate with them. Those within 0.3 eV can differ, since a flatter band nearby can outweigh that state.", "These states are calculated without spin–orbit coupling, which would split Hg 5d and Se 4p, and could mix or swap the make-up of the band edges.", "The remaining notes are on the crystal's structure and ground state.", "The ground state's two gaps alone don't show whether spin–orbit coupling has inverted the bands."], "caution": "Some of these results are doubtful; see the notes after them.", "structure": {"cell": {"a": 4.334, "b": 7.478, "c": 7.086}, "sites": [["Hg", "2a", 0, 0.085, 0], ["Cd", "2a", 0, 0.4171, 0.4987], ["Se", "2a", 0, 0.0841, 0.6236], ["Se", "2a", 0, 0.4206, 0.1254]], "relaxed_in": "r²SCAN+rVV10", "starting_structure": "a calculated one from the Alexandria database"}, "values": {"filled_shells": {"Hg 5d": {"electrons_per_atom": 10.0, "centre_eV": -6.46, "lower_mark_eV": -6.8, "upper_mark_eV": -5.2}, "Cd 4d": {"electrons_per_atom": 10.0, "centre_eV": -8.14, "lower_mark_eV": -8.3, "upper_mark_eV": -7.8}, "Se 4p": {"electrons_per_atom": 5.1, "centre_eV": -2.3, "lower_mark_eV": -5.6, "upper_mark_eV": -0.8}}, "shares_within_0.3_eV_of_the_valence_band_top_percent": {"Se 4p": 88, "Hg 5d": 8, "Cd 4d": 2, "the rest": 2}, "shares_within_0.3_eV_of_the_conduction_band_bottom_percent": {"Se 4p": 17, "Hg 5d": 1, "the rest": 82}, "shares_of_the_highest_filled_state_percent": {"Se 4p": 88, "Hg 5d": 9, "Cd 4d": 2, "the rest": 1}, "shares_of_the_lowest_empty_state_percent": {"Se 4p": 6, "the rest": 94}}, "ground_state": {"method": "r²SCAN+rVV10", "program": "our DFT code", "energy_above_hull_meV_per_atom": 18, "magnetic_order": "none"}, "notes_on_the_results": {"notes": ["At the conduction-band bottom the band is so light that few k-points lie near it, so the shares within 0.3 eV of it may be off by 10 points.", "The rest of the states lies in shells that aren't named, such as most elements' outer s, or in no orbital, as between the atoms. At the conduction-band bottom it is so large that the named shells are a poor description. Most metals' empty p shells aren't projected on, so their neighbours' counts and shares take in part of that weight.", "The remaining notes are on the crystal's structure and ground state.", "In r²SCAN+rVV10, a gap as narrow as this crystal's is often half the real one, or less."]}, "run_times": {"this_property": ["Our DFT code, r²SCAN+rVV10 single point with density of states (8 atoms, 112 k-points, 832-point k-mesh for the density of states): 29 s on 16 vCPUs (AMD EPYC)."]}}